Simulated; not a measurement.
{"formula": "Rb3TcO3", "space_group": "Cmcm", "property": "magnetic ordering temperature, exchange couplings and magnons", "method": {"name": "r²SCAN fit to collinear orders' energies, with a classical Monte Carlo", "program": "The DFT code and UppASD 6.0.2", "known_error": "On insulators in our tests, it came within a quarter of the measured ordering temperature for 8 of 17, and was mostly too high."}, "notes": ["The couplings are from the energies of collinear orders, with the relaxed crystal held. 14 runs were made, in cells of up to 28 atoms. The k-meshes have 16 to 32 points.", "The magnons are from linear spin-wave theory without anisotropy.", "The Curie–Weiss temperature is much rougher than an ordering temperature, and can have the wrong sign where couplings compete.", "A coupling's neighbours are the number of such pairs that an atom of its first site has, on average.", "With the same couplings, quantum spins S would have mean-field and Curie–Weiss temperatures (S + 1)/S times as large as these classical ones.", "The remaining notes are on the crystal's structure and ground state.", "r²SCAN can choose the wrong magnetic order, or give one to a crystal that really has none."], "caution": "Some of these results are doubtful; see the notes after them.", "structure": {"cell": {"a": 9.413, "b": 11.673, "c": 5.889}, "sites": [["Rb", "4c", 0, 0.1071, 0.25], ["Rb", "8g", 0.1995, 0.3879, 0.25], ["Tc", "4c", 0, 0.705, 0.25], ["O", "4c", 0, 0.8627, 0.25], ["O", "8g", 0.1714, 0.6307, 0.25]], "relaxed_in": "r²SCAN", "starting_structure": "a calculated one from the Alexandria database"}, "values": {"neel_temperature_K": 6.3, "mean_field_temperature_K": 8.4, "curie_weiss_temperature_K": -8.6, "model_keeps_the_order": true, "magnon_bandwidth_meV": 2.5, "fastest_magnon_speed_km_per_s": 1.2, "mean_spins_with_what_they_induce_μB": {"Tc": 2.0}, "chief_couplings": [{"pair": "Tc–Tc", "distance_Å": 5.62, "neighbours": 2, "spins": "opposed", "J_meV": -0.23}, {"pair": "Tc–Tc", "distance_Å": 5.65, "neighbours": 4, "spins": "opposed", "J_meV": -0.34}, {"pair": "Tc–Tc", "distance_Å": 5.89, "neighbours": 2, "spins": "parallel", "J_meV": 0.08}, {"pair": "Tc–Tc", "distance_Å": 7.5, "neighbours": 2, "spins": "opposed", "J_meV": -0.19}, {"pair": "Tc–Tc", "distance_Å": 7.5, "neighbours": 4, "spins": "parallel", "J_meV": -0.04}]}, "ground_state": {"method": "r²SCAN", "program": "dft", "energy_above_hull_meV_per_atom": 0, "magnetic_order": "antiferromagnetic"}, "notes_on_the_results": {"notes": ["They are fitted to E = −Σ J e·e over pairs of unit vectors, so a positive J favours parallel spins. There are 5 couplings, out to 7.5 Å, which take in those of longer bonds. The fit misses the energies by 0.02 meV per spin, where those energies span 2.2 meV per spin. So large a misfit could hide weak couplings that matter, so the results are rough.", "All of one atom's couplings add up to: Tc +2.18 meV. In such a sum each counts as positive where it favours this order. In the model, parallel spins lie 2.2 meV per spin above this order, with the structure held.", "In the model this order is stable against every small turn, so no spiral, canting or other order lies lower.", "The remaining notes are on the crystal's structure and ground state.", "The crystal's relaxation began in space group P2_1/m with 14 atoms in the primitive cell, and ended within 0.03 Å of the higher symmetry of space group Cmcm.", "Without a U, the gap in r²SCAN of a compound with moments on an open d shell can be several times too narrow."]}, "run_times": {"this_property": ["r²SCAN single point, 2 runs (14 atoms, 32 k-points, spin-polarised): 14 to 23 s each on 4 vCPUs (Intel Xeon).", "r²SCAN single point, 12 runs (28 atoms, spin-polarised): from 5 s (18 k-points) to 34 s (16 k-points) on 16 vCPUs, summing to 2.1 min.", "UppASD, classical Heisenberg Monte Carlo temperature scan with the model's ground state and spin waves (2 spins and 14 couplings per cell, supercells of some thousands of spins): 20 s on 16 vCPUs (AMD EPYC).", "Together these used 42 vCPU-minutes."]}}